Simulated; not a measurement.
{"formula": "BiSb3Te6", "space_group": "Cm", "property": "point defect", "of": {"defect": "interstitial Te"}, "method": {"name": "r²SCAN+rVV10 supercell at one k-point, searched from several starting structures in PBEsol, corrected for its size, and set against HSE06's band edges", "program": "VASP 6.6.1, with our DFT code for the band edges and the permittivity, and pydefect 0.10.1 for the correction", "known_error": "This sort of defect wasn't checked systematically, but donors' levels deeper than 0.1 eV were 0.4 eV from measured ones on average, and anion vacancies' 0.6 eV; formation energies were 0.5 eV off for Schottky and Frenkel pairs, nearly all in halides, and a like calculation of neutral oxygen vacancies was 0.8 eV off."}, "notes": ["Each charge's spin was chosen in PBEsol, at a k-point that splits degenerate levels, so a higher one may be the true one. Only its likeliest places were calculated, so a lower one may have been missed. Only the nearest neighbours are listed, so longer bonds may be left out.", "The remaining notes are on the crystal's structure and ground state.", "The ground state's two gaps alone don't show whether spin–orbit coupling has inverted the bands.", "Without spin–orbit coupling, the gap in r²SCAN+rVV10 of a compound of Pb, Bi or Po can be far wider than the real one, as it is in PbTe and Bi₂Te₃.", "With spin–orbit coupling a gap in r²SCAN+rVV10 is usually too narrow, unless the bands are inverted, so it needn't be nearer the real one than the gap without."], "caution": "Some of these results are doubtful; see the notes after them.", "structure": {"cell": {"a": 20.88, "b": 4.313, "c": 7.473, "beta": 96.87}, "sites": [["Bi", "2a", 0, 0, 0], ["Sb", "2a", 0.1931, 0, 0.3981], ["Sb", "2a", 0.4961, 0, 0.5022], ["Sb", "2a", 0.6881, 0, 0.8981], ["Te", "2a", 0.095, 0, 0.6962], ["Te", "2a", 0.2715, 0, 0.0896], ["Te", "2a", 0.4147, 0, 0.7988], ["Te", "2a", 0.5965, 0, 0.2028], ["Te", "2a", 0.7718, 0, 0.5937], ["Te", "2a", 0.9153, 0, 0.3132]], "relaxed_in": "r²SCAN+rVV10", "starting_structure": "a calculated one from the Alexandria database"}, "values": {"host_band_gap_eV": 0.52, "stable_charges": null, "transition_levels": [{"charges": "+4/+2", "above_valence_band_eV": null, "below_conduction_band_eV": null}, {"charges": "+2/0", "above_valence_band_eV": null, "below_conduction_band_eV": null}], "formation_energy_with_fermi_level_at_valence_band_top_eV": {"+4": 1.95, "+3": 2.27, "+2": 2.12, "+1": 2.34, "0": 2.53, "-2": 4.0}, "formation_energy_with_fermi_level_in_mid_gap_eV": 2.53, "growth_for_these_energies": {"favours_the_defect": "most", "chemical_potentials_from_elements_at_0_K_eV": {"Te": 0.0}, "in_equilibrium_with": ["elemental Te"]}, "opposite_growth": {"chemical_potentials_from_elements_at_0_K_eV": {"Te": -0.22}, "in_equilibrium_with": ["elemental Sb", "solid Bi₂Te₃ from the Materials Project"], "adds_to_formation_energy_eV": 0.22}, "capture_of_a_carrier": {"charge_before": 2, "captures": "electron", "zero_phonon_line_eV": 0.29, "relaxation_energy_eV": 0.28, "mean_phonon_energy_meV": 11, "huang_rhys_factor": 26.7, "classical_barrier_to_nonradiative_capture_eV": 0.0, "emission_peak_if_radiative_eV": null, "emission_width_at_300_K_eV": null}}, "ground_state": {"method": "r²SCAN+rVV10", "program": "our DFT code", "energy_above_hull_meV_per_atom": 0, "magnetic_order": "none"}, "notes_on_the_results": {"notes": ["Charges from +4 to −2 were calculated, in a supercell of 50 atoms whose images lie 11.4 Å apart. There, at one mean-value k-point, away from Γ, VASP relaxed 25 defect structures with PBEsol, and then, with r²SCAN+rVV10, the best at each charge that the defect held. A relaxation stops, often at its first step in the second functional, once it is predicted to gain under 4 meV more in the first or 8 meV in the second, and that gain is counted. One that runs out of steps may have up to 50 meV left. The size correction (after Kumagai and Oba) uses a static permittivity of 24 to 196 by axis, from our DFT code's perturbation theory with r²SCAN. That functional gives this crystal a direct gap of only 0.38 eV, so the permittivity is a rough one, from a coarse k-mesh that avoids the points of high symmetry.", "Aligned by the mean electrostatic potential, HSE06's valence-band top lies 0.12 eV below r²SCAN+rVV10's, and its conduction-band bottom 0.04 eV above r²SCAN+rVV10's, whose gap is 0.35 eV with the supercell's settings. These values leave out spin–orbit coupling, which narrows the ground state's gap by 0.29 eV. Unless it is said below, a deep level stays put while those edges move, so its depth changes by that edge's shift.", "No negative state was found to be stable in the gap (though the crossing (0/−2) lies only 0.22 eV inside the conduction band).", "At a charge of 0, it has 3 Te at 2.75 to 3.13 Å and 1 Bi at 2.86 Å, and one Te atom has moved 1.1 Å away from it. At a charge of +2, it has 5 Te at 2.73 to 3.31 Å and 1 Sb at 3.01 Å, and one Te atom has moved 0.9 Å away from it. At a charge of +4, it has 6 Te at 2.97 to 3.03 Å, 1 Bi at 3.55 Å and 1 Sb at 3.56 Å.", "At a charge of −2 it or the atoms near it can rearrange, but the best such structure that was found misses being stable by 0.44 eV where it comes nearest: it has 3 Te at 2.88 to 3.09 Å, 1 Sb at 2.91 Å and 1 Bi at 3.23 Å, and 2 Te atoms have moved 0.7 to 0.9 Å away from it.", "At a charge of +2 the defect can capture an electron from the conduction-band bottom, which frees 0.29 eV. The atoms then move, by 7.0 amu^½ Å in mass-weighted distance, and give 0.28 eV to phonons, so the emission peaks at 0.01 eV. Of that relaxation, 0.04 eV is the correction for the cell's size, mostly for the ions' polarisation beyond it. The motion and its forces are only those within the cell. By the forces that set off that motion, the phonons' mean energy is 11 meV, and so the Huang–Rhys factor is 27. That makes the band 0.13 eV wide at half its height in the cold, and 0.29 eV at 300 K. The two states' parabolas cross 0.00 eV up, which is the classical barrier to capture without light. Any error in HSE06's gap passes into these energies. This capture is at the level (+2/+1), 0.22 eV above the valence-band top and 0.29 eV below the conduction-band bottom. That isn't among the levels above, since the state at a charge of +1 misses being stable by 0.02 eV where it comes nearest. In that state, with one unpaired electron and 37% of the atoms' spin on one Te, it has 3 Te at 2.70 to 3.20 Å and 1 Sb at 2.89 Å, and one Te atom has moved 1.1 Å away from it. Stiff modes rule the phonons' mean energy, so the Huang–Rhys factor is a lower bound. By these energies so much of what the capture frees goes to phonons that it would hardly give light, so its peak and width are only for information. In our tests in GaN, this method's emission peaks were 0.15 to 0.9 eV too low.", "The search stops at a charge of +4, though the defect has more electrons to lose. So a level may be missing, and the formation energy too high where the Fermi level is low.", "This method gives each carrier all of its band edge's move from r²SCAN to HSE06, or none of it, though a carrier may really take a part. Carriers that several atoms near the defect share are given none, which may leave the calculated state too low at a charge of +2. Carriers in a wide orbital are given all of it, which raises the calculated state by 0.1 eV at a charge of +3, 0.1 eV at +1 and 0.1 eV at −2, and may be too much. That leaves the list of stable charges and the levels (+4/+2) and (+2/0) unsettled.", "These further numbers aren't settled. A state at a charge of −1 isn't counted, since a carrier is too loosely held for this method to be trusted on its energy. If it is counted, then by r²SCAN+rVV10's own states, at +4, +3, +2, +1, 0, −1 and −2, (0/−1) lies 0.08 eV below the conduction-band bottom. A carrier in a wide orbital is counted from its band edge there, and moves with it from r²SCAN to HSE06. The energy of so spread an electron depends on the cell. At its one k-point, the perfect crystal's lowest empty level lies 0.40 eV above the conduction-band bottom.", "These numbers aren't settled, and are only for information. The charges that came out stable are +4, +2 and 0. Counted from the valence-band top, the runs put the level (+4/+2) at 0.08 eV and the level (+2/0) at 0.21 eV."]}, "run_times": {"this_property": ["Our DFT code, r²SCAN single point, 2 runs (10 atoms): 8 s (36 k-points) and 26 s (135 k-points) on 4 vCPUs (AMD EPYC).", "Our DFT code, r²SCAN single point with band energies (10 atoms, 80 k-points, bands at 130 k-points): 25 s on 16 vCPUs (AMD EPYC).", "Our DFT code, r²SCAN single point with band energies, 3 runs (10 atoms): from 19 s (64 k-points, bands at 4 k-points) to 23 s (80 k-points, bands at 5 k-points) on 4 vCPUs (AMD EPYC), summing to 63 s.", "Our DFT code, HSE06 single point with band energies (10 atoms, 64 k-points, bands at 6 k-points): 6.8 min on 16 vCPUs (AMD EPYC).", "Our DFT code, r²SCAN DFPT permittivity and Born charges with their ground state (10 atoms, 25 k-points): 2.1 min on 16 vCPUs (AMD EPYC).", "Our DFT code, r²SCAN DFPT Γ-point phonons with their ground state (10 atoms, 25 k-points): 9.8 min on 16 vCPUs (AMD EPYC).", "pydefect, finite-size charge corrections, 27 runs: 2 to 4 s each on 4 vCPUs (Intel Xeon), summing to 74 s.", "Its runs, timed or not, include those on the perfect crystal, and any on an element, but not those behind its hull of competing phases."]}}